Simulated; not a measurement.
{"formula": "Ca3OSe2", "space_group": "C2/c", "property": "elastic stiffness", "method": {"name": "r²SCAN, from the stresses under strains of about 1% with the atoms relaxed, at 0 K", "program": "dft", "known_error": "In our tests of r²SCAN on semiconductors and insulators without moments, the bulk modulus was typically 6% from the measured one (167 crystals), and the shear modulus 4%, mostly too high (57)."}, "notes": ["The constants are the independent ones, in Voigt's notation, with x along a and y in the plane of a and b.", "The first three moduli are a polycrystal's, as Hill's means of Reuss's and Voigt's bounds, and they give the sound speeds and the Debye temperature. The hydrostatic bulk modulus is a single crystal's, in the limit of zero pressure. The minimum conductivity is Cahill's estimate of what vibrations alone would carry in the same solid fully disordered, at high temperature, and isn't the crystal's.", "An elastically stable crystal can still have unstable vibrations.", "The remaining notes are on the crystal's structure and ground state.", "The gap in r²SCAN is typically 20 to 30% too narrow, by our tests."], "values": {"bulk_modulus_GPa": 51.6, "shear_modulus_GPa": 28.7, "young_modulus_GPa": 72.7, "poisson_ratio": 0.27, "elastically_stable": true, "elastic_constants_GPa": {"C11": 64.6, "C12": 31.1, "C13": 35.8, "C22": 111, "C23": 34.0, "C33": 102, "C44": 35.7, "C55": 30.6, "C66": 23.9, "C15": -6.7, "C25": -1.3, "C35": 2.1, "C46": -2.4}, "density_g_per_cm3": 3.48, "hydrostatic_bulk_modulus_GPa": 49.9, "bulk_modulus_bounds_GPa": [49.9, 53.3], "shear_modulus_bounds_GPa": [27.6, 29.8], "universal_anisotropy_index": 0.47, "bulk_over_shear_modulus": 1.8, "young_moduli_along_x_y_z_GPa": [46.7, 92.5, 78.4], "linear_compressibilities_along_x_y_z_per_TPa": [11.1, 4.61, 4.31], "longitudinal_sound_speed_km_per_s": 5.08, "transverse_sound_speed_km_per_s": 2.87, "mean_sound_speed_km_per_s": 3.19, "debye_temperature_K": 333, "minimum_lattice_thermal_conductivity_W_per_m_K": 0.74}, "structure": {"cell": {"a": 6.369, "b": 12.688, "c": 13.916, "beta": 94.04}, "sites": [["Ca", "4e", 0, 0.0107, 0.25], ["Ca", "4e", 0, 0.4027, 0.25], ["Ca", "8f", 0.1859, 0.3281, 0.8681], ["Ca", "8f", 0.2321, 0.0953, 0.5349], ["O", "8f", 0.2241, 0.4966, 0.8368], ["Se", "8f", 0.2227, 0.207, 0.3464], ["Se", "8f", 0.2384, 0.1042, 0.9258]], "relaxed_in": "r²SCAN", "starting_structure": "a calculated one from the Alexandria database"}, "ground_state": {"method": "r²SCAN", "program": "dft", "energy_above_hull_meV_per_atom": 103, "magnetic_order": "none"}, "run_times": {"this_property": ["r²SCAN relaxation in a fixed cell for the elastic constants, 9 runs (24 atoms, 40 k-points): from 21 s (4 steps) to 66 s (5 steps) on 16 vCPUs (Intel Xeon), summing to 6.4 min."]}}